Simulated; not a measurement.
{"formula": "Tl2ZnGeSe4", "space_group": "I-42m", "property": "orbital make-up of the electronic states", "method": {"name": "r²SCAN+rVV10, with Löwdin's projections of the states", "program": "our DFT code", "known_error": "In our tests on 61 crystals, our DFT code and VASP agreed within 0.05 eV on a centre and 1 point on a share nine times in ten, but another choice of orbitals often changes a share by 10 to 60% of itself, and typically moves a centre by 0.1 eV, or by 0.3 for an early metal's d and 0.7 for a metal's p."}, "notes": ["Our DFT code projects the states on free atoms' orbitals, made orthogonal by Löwdin's method, and our own script averages over energy, so counts and shares are approximate.", "A shell's centre is the mean energy of the middle 80% of its filled states, over all its element's atoms, and its marks are the means around their 10% and 90% points. Its count includes its share of the bonds, so a formally empty shell has one too.", "In our tests against measurement (in arXiv:1505.05245 and arXiv:2007.11150), r²SCAN put the d states of Zn and Cd 1.6 to 3.2 eV too high.", "Energies are from the valence-band top, and states are counted down to −17 eV. A shell may have gaps between its marks, so its centre is a mean and needn't be a level. Weight in a distant band can pull a mark far out, and the centre too.", "The shares of the highest filled and the lowest empty state are means over any states that are degenerate with them. Those within 0.3 eV can differ, since a flatter band nearby can outweigh that state.", "The rest of the states lies in shells that aren't named, such as most elements' outer s, or in no orbital, as between the atoms. Most metals' empty p shells aren't projected on, so their neighbours' counts and shares take in part of that weight.", "These states are calculated without spin–orbit coupling, which would split Se 4p and Tl 6p.", "The remaining notes are on the crystal's structure and ground state.", "Without spin–orbit coupling, a narrow gap in r²SCAN+rVV10 of a compound of Sb, Te, Hg or Tl can be too wide as well as too narrow.", "With spin–orbit coupling a gap in r²SCAN+rVV10 is usually too narrow, so it needn't be nearer the real one than the gap without."], "structure": {"cell": {"a": 8.005, "c": 6.439}, "sites": [["Tl", "4c", 0, 0.5, 0], ["Zn", "2a", 0, 0, 0], ["Ge", "2b", 0, 0, 0.5], ["Se", "8i", 0.1615, 0.1615, 0.2633]], "relaxed_in": "r²SCAN+rVV10", "starting_structure": "a calculated one, made by putting other elements into a structure from the Materials Project or the Crystallography Open Database and relaxing it with the learned potential PET-OMat"}, "values": {"filled_shells": {"Tl 6s": {"electrons_per_atom": 1.8, "centre_eV": -4.62, "lower_mark_eV": -6.8, "upper_mark_eV": -1.1}, "Tl 6p": {"electrons_per_atom": 1.1, "centre_eV": null, "lower_mark_eV": null, "upper_mark_eV": -1.5}, "Zn 3d": {"electrons_per_atom": 10.0, "centre_eV": -6.63, "lower_mark_eV": -6.8, "upper_mark_eV": -6.3}, "Ge 4s": {"electrons_per_atom": 1.3, "centre_eV": -9.62, "lower_mark_eV": -14.2, "upper_mark_eV": -6.9}, "Ge 4p": {"electrons_per_atom": 2.3, "centre_eV": null, "lower_mark_eV": null, "upper_mark_eV": -2.6}, "Se 4p": {"electrons_per_atom": 4.6, "centre_eV": -2.4, "lower_mark_eV": -5.7, "upper_mark_eV": -0.9}}, "shares_within_0.3_eV_of_the_valence_band_top_percent": {"Se 4p": 72, "Tl 6s": 24, "Tl 6p": 1, "Zn 3d": 1, "the rest": 2}, "shares_within_0.3_eV_of_the_conduction_band_bottom_percent": {"Tl 6p": 73, "Se 4p": 8, "Ge 4p": 3, "Ge 4s": 2, "Tl 6s": 1, "the rest": 13}, "shares_of_the_highest_filled_state_percent": {"Se 4p": 71, "Tl 6s": 26, "the rest": 2}, "shares_of_the_lowest_empty_state_percent": {"Tl 6p": 81, "Ge 4p": 3, "Se 4p": 1, "the rest": 14}}, "ground_state": {"method": "r²SCAN+rVV10", "program": "our DFT code", "energy_above_hull_meV_per_atom": 0, "magnetic_order": "none"}, "notes_on_the_results": {"notes": ["Part of Tl 6p lies far down, among the s bands, which pull its lower mark down to −13.2 eV, and can pull its centre too, which comes out at −4.80 eV, so neither is given as a value.", "Part of Ge 4p lies far down, among the s bands, which pull its lower mark down to −13.0 eV, and can pull its centre too, which comes out at −5.77 eV, so neither is given as a value."]}, "run_times": {"this_property": ["Our DFT code, r²SCAN+rVV10 single point with density of states (8 atoms, 6×6×6 k-mesh, 11×11×11 k-mesh for the density of states): 32 s on 16 vCPUs (Intel Xeon)."]}}